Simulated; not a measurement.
{"formula": "LuN", "space_group": "Fm-3m", "property": "an insulator's optical gap, which is its quasiparticle gap less the exciton's binding", "method": {"name": "G₀W₀ with the Wannier–Mott model, starting from the crystal as relaxed in r²SCAN", "program": "dft", "as_run": ["Optical gap by G₀W₀, with the Wannier–Mott model in place of the Bethe–Salpeter equation, in the DFT code, from r²SCAN's states on its structure from r²SCAN. Spin–orbit coupling, phonons and the ions' screening are left out. G₀W₀'s gap includes the effect of the self-energy's off-diagonal terms."], "by_quantity": ["optical gap: G₀W₀ and the Wannier–Mott model, for the lowest exciton, which may be dark or indirect; estimated for the indirect exciton, with the direct one at 1.57 eV, and with the binding by the Wannier–Mott model"], "in_general": "The lowest singlet exciton's binding energy is taken off G₀W₀'s gap from r²SCAN. Spin–orbit coupling, phonons and the ions' screening are left out. The result missed 45 measured optical gaps above 3 eV by 0.4 eV on average, against HSE06's 0.8. It averaged 0.3 eV too low above 5 eV. Those tests extrapolated the basis, where this calculation takes the DFT code's correction for it, and their errors needn't hold where compact d or f levels form a band edge. None of these tests had the self-energy's off-diagonal terms. The DFT code calculates the quasiparticle levels and solves the equation. Our own scripts extrapolate both in k-points, apply the DFT code's correction for the incomplete basis and the effect of its off-diagonal terms, subtract the binding from the gap, and solve the Wannier–Mott model for an exciton that is too wide.", "caveats": ["No parameter was fitted to measurement, but r²SCAN is G₀W₀'s usual start here because it came nearest to measured gaps in tests, which may have included this crystal."]}, "caution": "Some of these results are doubtful; see the notes after them.", "structure": {"cell": {"a": 4.737}, "sites": [["Lu", "4a", 0, 0, 0], ["N", "4b", 0.5, 0.5, 0.5]], "relaxed_in": "r²SCAN", "starting_structure": "a measured one from the Crystallography Open Database"}, "values": {"optical_gap_by_G₀W₀_and_the_Wannier–Mott_model_in_eV": "0.87 (estimated for the indirect exciton, with the direct one at 1.57 eV, and with the binding by the Wannier–Mott model)", "energy_of_the_lowest_direct_exciton_by_G₀W₀_and_the_Wannier–Mott_model_in_eV": 1.57, "excess_of_the_least_direct_gap_over_the_band_gap_by_G₀W₀_before_the_exciton_in_eV": 0.7, "binding_energy_of_the_exciton_that_the_optical_gap_counts_in_eV": "0.02 (by the Wannier–Mott model)", "band_gap_by_G₀W₀_before_the_exciton_in_eV": 0.89, "is_found_to_have_a_dark_or_weak_lowest_exciton_with_no_bright_line_within_0.4_eV_(counted_as_no_if_its_brightness_isn't_calculated)": false}, "notes_on_the_results": {"notes": ["Optical gap by G₀W₀, with the Wannier–Mott model in place of the Bethe–Salpeter equation, in the DFT code, from r²SCAN's states on its structure from r²SCAN. Spin–orbit coupling, phonons and the ions' screening are left out. G₀W₀'s gap includes the effect of the self-energy's off-diagonal terms.", "Band gap by G₀W₀: 0.89 eV, indirect, from Γ to X. The least direct gap is 1.59 eV, at X. The band gap includes +0.48 eV from the DFT code's correction for its incomplete basis, and −0.17 eV from the self-energy's off-diagonal terms, which let the bands mix. The exciton's binding energy is calculated without either.", "The bands' curvature at r²SCAN's least direct gap suggests, by its mean over directions, an exciton with a radius of 56 Å, too wide for the equation's k-meshes, so the equation wasn't tried. The Wannier–Mott model stands in, with r²SCAN's masses and an electronic permittivity of 10.79 by perturbation theory. It gives a binding energy of 0.02 eV. The model is solved variationally, with a hydrogen-like orbit that has its own radius along each axis, since a mean over directions would bind this exciton too weakly. The exciton's brightness isn't calculated.", "Optical gap: 0.87 eV, with a numerical error of about 0.25 eV. That error's share from the basis isn't measured for this crystal, but is taken as 40% of G₀W₀'s correction for it, and at least 0.25 eV. The optical gap is an estimate of the indirect exciton's energy. Only the direct exciton is calculated, which lies at 1.57 eV, and the indirect one is taken to be bound as strongly. Light makes an indirect exciton only with a phonon, so absorption begins weakly.", "In r²SCAN the edge states lie only 0.20 eV apart, which screens too strongly, so one step of GW from it is unreliable. Where r²SCAN mixes Lu's filled 4f levels into the valence top, the off-diagonal terms can undo part of that and raise the top, though no second code has checked by how much. Any remark on the bands' order is for the states before they mix.", "The compact f levels of Lu converge very slowly with the basis in GW, so where they form a band edge, the gap rests on the DFT code's correction for that basis, and may be off by a few tenths of an eV. But its accuracy isn't established for Lu, where the error may be larger.", "The self-energy's off-diagonal terms, which G₀W₀ usually leaves out, are included here. They change its band gap by −0.17 eV, and that figure may be off by an amount that isn't measured for this crystal."], "on_the_method": {"caveats": ["The bands' curvature at r²SCAN's least direct gap suggests, by its mean over directions, an exciton with a radius of 56 Å, too wide for the equation's k-meshes, so the equation wasn't tried. The Wannier–Mott model stands in, with r²SCAN's masses and an electronic permittivity of 10.79 by perturbation theory. It gives a binding energy of 0.02 eV.", "The optical gap is an estimate of the indirect exciton's energy.", "The compact f levels of Lu converge very slowly with the basis in GW, so where they form a band edge, the gap rests on the DFT code's correction for that basis, and may be off by a few tenths of an eV. But its accuracy isn't established for Lu, where the error may be larger.", "The self-energy's off-diagonal terms, which G₀W₀ usually leaves out, are included here. They change its band gap by −0.17 eV, and that figure may be off by an amount that isn't measured for this crystal."], "uncertainty_of_the_calculation": {"optical gap": "0.25 eV"}}}, "run_times": {"this_calculation": ["G₀W₀@r²SCAN quasiparticle energies with their ground state, 3 runs (2 atoms, 75 bands, 100 eV screening cutoff): from 19 s (6×6×6 k-mesh) to 4.7 min (10×10×10 k-mesh) on 4 vCPUs (AMD EPYC), summing to 6.4 min.", "G₀W₀@r²SCAN quasiparticle energies without the basis correction, with their ground state (2 atoms, 10×10×10 k-mesh, 75 bands, 100 eV screening cutoff): 63 s on 4 vCPUs (Intel Xeon).", "G₀W₀@r²SCAN quasiparticle energies with the basis correction, with their ground state (2 atoms, 10×10×10 k-mesh, 65 bands, 100 eV screening cutoff): 77 s on 4 vCPUs (Intel Xeon).", "G₀W₀@r²SCAN quasiparticle energies with the basis correction and off-diagonal terms, with their ground state (2 atoms, 10×10×10 k-mesh, 65 bands, 100 eV screening cutoff): 1.7 min on 4 vCPUs (Intel Xeon).", "r²SCAN single point with band energies, 3 runs (2 atoms): from 1 s (9×9×9 k-mesh, bands at 52 k-points) to 2 s (11×11×11 k-mesh, bands at 53 k-points) on 4 vCPUs (AMD EPYC), summing to 4 s.", "r²SCAN DFPT permittivity and Born charges with their ground state (2 atoms, 12×12×12 k-mesh, 14×14×14 non-uniform k-mesh for the field's response in a reduced basis): 37 s on 4 vCPUs (AMD EPYC).", "Together these used 44 vCPU-minutes."]}}